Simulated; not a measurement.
{"formula": "MgCu4Sn", "space_group": "F-43m", "property": "surface energy and work function", "of": {"face": "(1 1 0)", "terminations": ["MgCu2Sn, with 2 Cu at 1.24 Å beneath it as cut", "2 Cu, with MgCu2Sn at 1.24 Å beneath it as cut"]}, "method": {"name": "r²SCAN on a slab", "program": "dft", "known_error": "In our r²SCAN tests, work functions were 0.2 eV too low on average and up to 0.7 (37 faces of 16 crystals), and five elements' mean surface energies within 21% of measurement; compounds' are untested."}, "notes": ["The surface stress is rough: in our test on one face of a metal, it went from 0.8 to 1.9 N/m with the mesh and the thickness.", "The cut breaks 20.3 Cu–Sn (2.90 Å), 20.3 Mg–Cu (2.90 Å), 17.4 Cu–Cu (2.46 to 2.48 Å) and 5.8 Mg–Sn (3.03 Å) bonds per nm², for the two new faces together.", "The slab's two sides differ, so its energy and stress are their means, and any pair of numbers is in the order of the terminations.", "The slab is bare and stoichiometric. A learned potential (PET-OMat) chose its cut and starting positions, from which r²SCAN relaxed it, with its middle held. A reconstruction may have been missed, and no other thickness was tried.", "The values leave out spin–orbit coupling."], "values": {"mean_surface_energy_J_per_m2": 1.42, "work_function_eV": [4.14, 4.11], "mean_tensile_surface_stress_averaged_over_directions_N_per_m": 0.5, "outer_atoms_move_out_from_slab_middle_A": [{"Mg": -0.08, "Cu": -0.26, "Sn": -0.06}, {"Cu": -0.2}]}, "structure": {"cell": {"a": 6.989}, "sites": [["Mg", "4a", 0, 0, 0], ["Cu", "16e", 0.6255, 0.6255, 0.6255], ["Sn", "4c", 0.25, 0.25, 0.25]], "relaxed_in": "r²SCAN", "starting_structure": "a calculated one from the Materials Project", "slab": {"atoms": 30, "thickness_A": 12.4, "surface_cell": {"a": 4.94, "b": 6.99, "gamma": 90.0}}}, "ground_state": {"method": "r²SCAN", "program": "dft", "energy_above_hull_meV_per_atom": 0, "magnetic_order": "none"}, "notes_on_the_results": {"notes": ["Another cut of this face gives 1.39 J/m²."]}, "run_times": {"this_property": ["The learned potential PET-OMat, first guess at the structure, which DFT may not use (6 atoms): 11 s on 4 vCPUs (AMD EPYC).", "The learned potential PET-OMat, screening and relaxations of candidate slabs, 3 runs (at most 112 atoms): from 46 s (1 face) to 2.6 min (7 faces) on 16 vCPUs (AMD EPYC), summing to 4.2 min.", "r²SCAN relaxation in a fixed cell, 6 runs (cell with vacuum): from 21 s (24 atoms, 64 k-points, 4 steps) to 2.0 min (48 atoms, 40 k-points, 5 steps) on 16 vCPUs (AMD EPYC), summing to 6.2 min.", "r²SCAN single point, 8 runs: from 23 s (24 atoms, 121 k-points, cell with vacuum) to 1.8 min (48 atoms, 77 k-points, cell with vacuum) on 16 vCPUs (AMD EPYC), summing to 8.1 min.", "r²SCAN single point, 3 runs (6 atoms): from 55 s (2,057 k-points) to 1.8 min (2,376 k-points) on 4 vCPUs (AMD EPYC), summing to 3.7 min.", "Together these used 5.2 vCPU-hours.", "These runs were for 6 cuts of its faces together."]}}